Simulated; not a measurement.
{"formula": "K2SnTe2S", "space_group": "C2/m", "property": "Mössbauer parameters", "of": {"nucleus": "119Sn"}, "method": {"name": "r²SCAN+rVV10", "program": "dft", "known_error": "In our tests its isomer shifts missed 27 measured ones by 0.12 mm/s on average, and its splittings were typically a quarter off, and too large for tin(II)."}, "notes": ["The parameters are for atoms at rest. Velocities are for the γ ray of 23.87 keV. The splitting has the sign of eQVzz, for the excited level's tabulated quadrupole moment Q of −132 mb (Stone, IAEA, INDC(NDS)-0833, 2021).", "The isomer shift is against CaSnO₃ or SnO₂, from the density at the nucleus by a straight line that is fitted to the measured shifts of 27 sites. How well it ranks similar crystals hasn't been tested.", "Spin–orbit coupling is left out, which can move the gradients at and beside Sn and Te. In our tests it moved some heavy elements' by next to nothing, and Bi's in Bi₂Se₃ by over half.", "Where the asymmetry is near 1, the signs and Vzz's axis say little.", "The remaining notes are on the crystal's structure and ground state.", "Without spin–orbit coupling, a narrow gap in r²SCAN+rVV10 of a compound of Sb, Te, Hg or Tl can be too wide as well as too narrow."], "values": {"sites": {"Sn": {"isomer_shift_mm_per_s": 1.63, "quadrupole_splitting_mm_per_s": 1.05, "Vzz_1e21_V_per_m2": -11.3, "asymmetry": 0.86, "Vzz_axis": "at 26° to its shortest bond (to S)"}}}, "structure": {"cell": {"a": 14.539, "b": 7.586, "c": 9.538, "beta": 121.13}, "sites": [["K", "4i", 0.1073, 0, 0.3925], ["K", "4i", 0.3741, 0, 0.2315], ["Sn", "4i", 0.3614, 0, 0.8022], ["Te", "4g", 0, 0.2308, 0], ["Te", "4i", 0.1768, 0, 0.8036], ["S", "4i", 0.3607, 0, 0.5539]], "relaxed_in": "r²SCAN+rVV10", "starting_structure": "a calculated one, made by putting other elements into a structure from the Materials Project or the Crystallography Open Database and relaxing it with the learned potential PET-OMat"}, "ground_state": {"method": "r²SCAN+rVV10", "program": "dft", "energy_above_hull_meV_per_atom": 69, "magnetic_order": "none"}, "notes_on_the_results": {"notes": ["By Löwdin's projections, Sn's valence shell holds 1.29 s and 2.24 p electrons, of which the p orbital along the axis of Vzz holds 0.75 electrons, and the two across it 0.75 each on average. These counts move charge from anions to cations, so they compare only between sites with like neighbours, and to about 0.03 electron. In our tests an imbalance of under 0.2 electron followed the gradient poorly. In a few test crystals an s electron was worth about +3.6 mm/s of shift, and a p electron −0.4."]}, "run_times": {"this_property": ["r²SCAN+rVV10 single point with electric field gradients (12 atoms, 96 k-points): 21 s on 16 vCPUs (Intel Xeon).", "r²SCAN+rVV10 single point (12 atoms, 96 k-points): 22 s on 16 vCPUs (Intel Xeon).", "Together these used 11 vCPU-minutes."]}}